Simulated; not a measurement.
{"property": "hyperfine couplings of a paramagnetic defect, as ESR and ENDOR would see them", "host": "wurtzite GaN", "formula": "GaN", "defect": "Be on a site of Ga next to a vacancy of N", "symbol": "Be_Ga–v_N", "charge": 1, "spin_S": "1/2", "method": "Every coupling is calculated by DFT, and not measured, in the plane-wave PAW program VASP 6.6.1 (a patched build), with the tensors as in Szász, Hornos, Marsman and Gali (Phys. Rev. B 88, 075202). Each is under its method's name: the screened hybrid HSE06; DD-PBE0, an unscreened hybrid with a share of 1/ε∞ = 0.184 of exact exchange (with ε∞ from r²SCAN in our DFT code); the meta-GGA r²SCAN; or the GGA PBEsol. With less exact exchange a trapped carrier tends to spread further. The cell has 156 sites, on r²SCAN's lattice from our DFT code, with the Γ point alone, a cutoff of 405 eV and the PAW files Be_sv, Ga_d_GW and N. The starting structure and the spin came from an earlier search over sites, shapes and spins, in r²SCAN and HSE06 in our DFT code. HSE06 relaxed it at that spin, aiming at forces under 0.05 eV/Å. Each method was then made self-consistent at that one structure and spin, from HSE06's orbitals. To show the one k-point's error, which is probably smaller in the hybrids, PBEsol was also run on a 2×2×2 Monkhorst–Pack mesh. The contact term includes VASP's perturbative term for the core's polarisation at N, which VASP finds with a GGA's potential in every method. It leaves out the frozen core's polarisation at Ga. The calculation is scalar-relativistic, with no spin–orbit coupling, and so has no g shift and no orbital term. It has no vibrations either. Nuclear spins, moments and abundances are from EasySpin's table, after Stone (IAEA INDC(NDS)-0658 and 0650).", "lab_check": "For nuclei other than transition-metal guests' own, the method passed its check against 73 measured couplings of 45 centres: HSE06's median error in a coupling's size was 7%, with 65 within 30%. DD-PBE0's was 7%, r²SCAN's 10% and PBEsol's 19%. HSE06's median error in 16 measured quadrupole couplings' sizes was 8%, and 58 of 71 centres had the point group of their source's model. Signs weren't checked, and many of the measured values were read from abstracts or from others' tables. Another 8 measured centres have no finished calculation.", "known_error": "In tests in HSE06 on a few centres, the largest coupling of the atom with the most spin changed by up to 7% in a cell twice as large (5 centres, in SiC, AlN, Si₃N₄ and HfO₂), by up to 3% with a higher cutoff and finer grids (9 centres), and by under 1% when relaxed further (10). In the first two of those tests, weaker couplings changed by up to 11% and 6%. All of those were at the Γ point. For five more centres in smaller cells of InGaZnO₄, In₂O₃ and ZnO, three of them at a mean-value point, the higher cutoff and finer grids changed none by over 4%. In narrower gaps the spin reaches further, and the errors are larger: for Se⁺ in Si, in PBEsol, 512 sites on a mesh changed the nearest Si's coupling by about 20%, and a weaker one by over a factor of two. Each PAW file was tested on a few small radicals or free ions, against all-electron X2C in PySCF in the same functional, with the coupling's operator by our own code. Each isotope below has VASP's error in a for the worst test with s-like spin, and for the worst with pure p or d spin, whose a comes from polarisation alone, where there was such a test. Those errors are percentages of the all-electron HSE06 value, and a positive one lies on the side away from zero. With p or d spin, much of r²SCAN's and PBEsol's difference from HSE06 in a is this error in the core's treatment, so b and the atoms' spins compare the functionals more fairly. The field gradients weren't tested in that way. Quadrupole couplings of B, Zn, Ga, Ge and In may be somewhat off. Searching 61 defects again, with three times the random moves, found a lower state at 7 of their 183 stable charges (4%).", "definitions": "Couplings are for H = S·A·I, with the state's whole spin S, and include the sign of the isotope's magnetic moment. The isotropic part a is the contact term. The axial part b is half of the dipolar principal value of largest size, so an axial tensor has a + 2b along its axis and a − b across it. At g = 2, 28.0 MHz splits a line by 1 mT. Vzz is the electric field gradient's principal value of largest size, and η is |Vxx − Vyy|/|Vzz|. In the methods other than HSE06, b and Vzz are from the principal values whose axes lie nearest to HSE06's. An atom's spin is the net spin, in electrons, of all the space that is nearer to it than to any other atom, so a vacancy's is shared among its neighbours. The parts by angular momentum are those within its PAW sphere, which misses much of a diffuse orbital and can take in some of a neighbour's. Places are in Å from the defect's middle. They and the axes are in the Cartesian frame of the primitive cell below. A small v is a vacancy.", "notes": ["In the search this charge was never the lowest, at any Fermi level in the gap, so it would be seen only out of equilibrium, as after light or irradiation.", "The quadrupole coupling of Be may be somewhat too large, through its PAW file.", "In r²SCAN the a of Be is a little rough. "], "structure_in_HSE06": {"in_words": "One Be lies 0.49 Å from a 4-fold site of Ga, with 3 N at 1.71 Å. A 4-fold site of N is empty, 2.44 Å from the Be.", "atoms_as_element_x_y_z_spin": ["Be 0.00 0.00 -1.22 0.03", "N 1.47 -0.85 -1.36 0.01", "N -1.47 -0.85 -1.36 0.01", "N 0.00 1.70 -1.36 0.01", "Ga -1.71 -0.99 1.93 0.19", "Ga 1.71 -0.99 1.93 0.19", "Ga 0.00 1.98 1.93 0.19"]}, "spin_on_all_atoms_by_element": {"HSE06": {"Be": 0.03, "Ga": 0.64, "N": 0.33}, "DD-PBE0": {"Be": 0.03, "Ga": 0.63, "N": 0.34}, "r²SCAN": {"Be": 0.03, "Ga": 0.61, "N": 0.36}, "PBEsol": {"Be": 0.03, "Ga": 0.61, "N": 0.36}, "PBEsol on the mesh": {"Be": 0.03, "Ga": 0.58, "N": 0.38}}, "isotopes": {"⁹Be": {"I": "3/2", "γ/2π_MHz/T": -5.983, "Q_barn": 0.0529, "natural_abundance_percent": 100.0, "tests_on_radicals": {"with s-like spin": {"all_electron_a_in_HSE06_MHz": -180, "VASP's_error_percent": {"HSE06": 0, "r²SCAN": -8, "PBEsol": 1}}, "VASP's_error_in_b_in_HSE06_percent": -4}}, "⁶⁹Ga": {"I": "3/2", "γ/2π_MHz/T": 10.248, "Q_barn": 0.171, "natural_abundance_percent": 60.108, "tests_on_radicals": {"with s-like spin": {"all_electron_a_in_HSE06_MHz": 1783, "VASP's_error_percent": {"HSE06": -1, "r²SCAN": -3, "PBEsol": 0}}, "with pure p spin": {"all_electron_a_in_HSE06_MHz": -310, "VASP's_error_percent": {"HSE06": 22, "r²SCAN": 31, "PBEsol": 5}}, "VASP's_error_in_b_in_HSE06_percent": -2}}, "¹⁴N": {"I": "1", "γ/2π_MHz/T": 3.078, "Q_barn": 0.02044, "natural_abundance_percent": 99.632, "tests_on_radicals": {"with s-like spin": {"all_electron_a_in_HSE06_MHz": 127, "VASP's_error_percent": {"HSE06": 2, "r²SCAN": 13, "PBEsol": 5}}, "with pure p spin": {"all_electron_a_in_HSE06_MHz": 26.2, "VASP's_error_percent": {"HSE06": 6, "r²SCAN": 67, "PBEsol": 22}}, "VASP's_error_in_b_in_HSE06_percent": 3}}}, "about_the_shells": "No symmetry was imposed on the runs. The approximate point group has those of the crystal's operations that keep the nearby atoms within 0.07 Å (0.2 Å in a flexible network, if its bonds match), and the main spins and their couplings within 15%, in HSE06 or on a mesh if one was run. Spins and tensors are averaged over it, since the supercell and its k-point often have less symmetry than the defect. Where they split like nuclei by more than that, the group found is too low. A shell is the nuclei of one element that lie about as far from the defect's middle and whose principal values match within about 5% of the largest, by symmetry or by chance. Its values are their mean, and its place, neighbours and axis are those of one of them. Only the defect's own atoms, those with the most spin and the most strongly coupled are given, and none that lies nearly as close to the defect's image in the next cell. The values are for one frozen structure, whose spin can be gathered on fewer atoms than ESR finds. A real centre that hops or tunnels between like distortions shows their average, and one on another of the host's sites may differ.", "approximate_point_group": "C3v", "shells": [{"nucleus": "⁹Be", "count": 1, "role": "the defect's own", "place_Å": "0.00 0.00 -1.22", "from_the_nearest_atom_with_the_most_spin_Å": 3.71, "neighbours": "3 N at 1.71 Å", "spin_on_each_atom": {"HSE06": 0.034, "DD-PBE0": 0.033, "r²SCAN": 0.027, "PBEsol": 0.032, "PBEsol on the mesh": 0.032}, "spin_in_its_sphere_in_HSE06": {"p": 0.001}, "isotropic_a_MHz": {"HSE06": 0.29, "DD-PBE0": 0.26, "r²SCAN": 0.52, "PBEsol": -0.03, "PBEsol on the mesh": -0.43}, "axial_b_MHz": {"HSE06": -0.31, "DD-PBE0": -0.3, "r²SCAN": -0.26, "PBEsol": -0.29, "PBEsol on the mesh": -0.28}, "principal_values_in_HSE06_MHz": [0.6, 0.6, -0.32], "axis_of_b_in_HSE06": "0.00 0.00 1.00", "quadrupole_coupling_eQVzz/h_MHz": {"HSE06": 2.14, "DD-PBE0": 2.13, "r²SCAN": 2.07, "PBEsol": 2.07, "PBEsol on the mesh": 2.07}, "η_in_HSE06": 0.0}, {"nucleus": "⁶⁹Ga", "count": 3, "role": "the one with the most spin in HSE06", "place_Å": "1.71 -0.99 1.93", "neighbours": "3 N at 1.90 to 1.91 Å", "spin_on_each_atom": {"HSE06": 0.194, "DD-PBE0": 0.189, "r²SCAN": 0.185, "PBEsol": 0.175, "PBEsol on the mesh": 0.178}, "spin_in_its_sphere_in_HSE06": {"s": 0.01, "p": 0.051, "d": 0.008}, "isotropic_a_MHz": {"HSE06": 158, "DD-PBE0": 159, "r²SCAN": 175, "PBEsol": 185, "PBEsol on the mesh": 162}, "axial_b_MHz": {"HSE06": 35.1, "DD-PBE0": 35.0, "r²SCAN": 35.5, "PBEsol": 33.4, "PBEsol on the mesh": 35.2}, "principal_values_in_HSE06_MHz": [228, 123, 122], "axis_of_b_in_HSE06": "0.83 -0.48 0.29", "quadrupole_coupling_eQVzz/h_MHz": {"HSE06": 77.0, "DD-PBE0": 76.5, "r²SCAN": 74.0, "PBEsol": 74.3, "PBEsol on the mesh": 72.6}, "η_in_HSE06": 0.05}, {"nucleus": "⁶⁹Ga", "count": 6, "caution": "Some of these results are doubtful; see the notes after them.", "place_Å": "-3.19 -3.69 1.86", "from_the_nearest_atom_with_the_most_spin_Å": 3.08, "neighbours": "4 N at 1.93 to 1.98 Å", "spin_on_each_atom": {"HSE06": 0.004, "DD-PBE0": 0.004, "r²SCAN": 0.004, "PBEsol": 0.004, "PBEsol on the mesh": 0.004}, "spin_in_its_sphere_in_HSE06": {"s": 0.001, "p": 0.002, "d": 0.001}, "isotropic_a_MHz": {"HSE06": 24.3, "DD-PBE0": 26.0, "r²SCAN": 27.8, "PBEsol": 32.8, "PBEsol on the mesh": 13.6}, "axial_b_MHz": {"HSE06": 1.41, "DD-PBE0": 1.46, "r²SCAN": 1.56, "PBEsol": 1.5, "PBEsol on the mesh": 1.63}, "principal_values_in_HSE06_MHz": [27.1, 23.1, 22.7], "axis_of_b_in_HSE06": "0.86 0.32 -0.39", "quadrupole_coupling_eQVzz/h_MHz": {"HSE06": 10.0, "DD-PBE0": 10.0, "r²SCAN": 9.91, "PBEsol": 9.99, "PBEsol on the mesh": 9.6}, "η_in_HSE06": 0.56, "notes_on_the_results": {"caution": ["Between the one k-point and the mesh, PBEsol differs by over a third in this shell's largest hyperfine coupling, so every method is rough there."]}}, {"nucleus": "⁶⁹Ga", "count": 1, "caution": "Some of these results are doubtful; see the notes after them.", "place_Å": "0.00 0.00 4.47", "from_the_nearest_atom_with_the_most_spin_Å": 3.22, "neighbours": "4 N at 1.94 to 1.95 Å", "spin_on_each_atom": {"HSE06": 0.004, "DD-PBE0": 0.004, "r²SCAN": 0.002, "PBEsol": 0.005, "PBEsol on the mesh": 0.005}, "spin_in_its_sphere_in_HSE06": {"s": 0.001, "p": -0.001}, "isotropic_a_MHz": {"HSE06": 24.6, "DD-PBE0": 25.0, "r²SCAN": 25.1, "PBEsol": 23.7, "PBEsol on the mesh": 48.2}, "axial_b_MHz": {"HSE06": 0.85, "DD-PBE0": 0.89, "r²SCAN": 0.85, "PBEsol": 1.1, "PBEsol on the mesh": 0.98}, "principal_values_in_HSE06_MHz": [26.3, 23.8, 23.8], "axis_of_b_in_HSE06": "0.00 0.00 1.00", "quadrupole_coupling_eQVzz/h_MHz": {"HSE06": -3.81, "DD-PBE0": -3.74, "r²SCAN": -3.43, "PBEsol": -3.47, "PBEsol on the mesh": -3.22}, "η_in_HSE06": 0.0, "notes_on_the_results": {"caution": ["Between the one k-point and the mesh, PBEsol differs by over a third in this shell's largest hyperfine coupling, so every method is rough there."]}}, {"nucleus": "⁶⁹Ga", "count": 3, "caution": "Some of these results are doubtful; see the notes after them.", "place_Å": "1.58 -0.91 -3.33", "from_the_nearest_atom_with_the_most_spin_Å": 5.26, "neighbours": "4 N at 1.94 to 1.97 Å", "spin_on_each_atom": {"HSE06": 0.002, "DD-PBE0": 0.002, "r²SCAN": 0.002, "PBEsol": 0.002, "PBEsol on the mesh": 0.001}, "spin_in_its_sphere_in_HSE06": {"s": 0.001, "p": 0.001}, "isotropic_a_MHz": {"HSE06": 13.7, "DD-PBE0": 14.9, "r²SCAN": 16.4, "PBEsol": 20.4, "PBEsol on the mesh": 4.24}, "axial_b_MHz": {"HSE06": 0.54, "DD-PBE0": 0.55, "r²SCAN": 0.64, "PBEsol": 0.52, "PBEsol on the mesh": 0.71}, "principal_values_in_HSE06_MHz": [14.7, 13.2, 13.1], "axis_of_b_in_HSE06": "0.10 -0.06 0.99", "quadrupole_coupling_eQVzz/h_MHz": {"HSE06": 4.78, "DD-PBE0": 4.77, "r²SCAN": 4.78, "PBEsol": 4.72, "PBEsol on the mesh": 4.54}, "η_in_HSE06": 0.28, "notes_on_the_results": {"caution": ["Between the one k-point and the mesh, PBEsol differs by over a third in this shell's largest hyperfine coupling, so every method is rough there."]}}, {"nucleus": "¹⁴N", "count": 3, "place_Å": "1.59 -0.92 3.83", "from_the_nearest_atom_with_the_most_spin_Å": 1.91, "neighbours": "4 Ga at 1.91 to 1.97 Å", "spin_on_each_atom": {"HSE06": 0.039, "DD-PBE0": 0.039, "r²SCAN": 0.04, "PBEsol": 0.038, "PBEsol on the mesh": 0.039}, "spin_in_its_sphere_in_HSE06": {"s": 0.003, "p": 0.025}, "isotropic_a_MHz": {"PBEsol": 6.92, "PBEsol on the mesh": 4.29}, "core's_part_of_a_in_HSE06_MHz": -1.82, "axial_b_MHz": {"HSE06": 2.0, "DD-PBE0": 2.0, "r²SCAN": 2.14, "PBEsol": 1.85, "PBEsol on the mesh": 2.0}, "principal_values_in_HSE06_MHz": [11.4, 5.5, 5.41], "axis_of_b_in_HSE06": "0.46 -0.27 0.85", "quadrupole_coupling_eQVzz/h_MHz": {"HSE06": 0.6, "DD-PBE0": 0.6, "r²SCAN": 0.61, "PBEsol": 0.58, "PBEsol on the mesh": 0.52}, "η_in_HSE06": 0.47}, {"nucleus": "¹⁴N", "count": 6, "place_Å": "3.16 0.01 1.21", "from_the_nearest_atom_with_the_most_spin_Å": 1.9, "neighbours": "4 Ga at 1.90 to 1.98 Å", "spin_on_each_atom": {"HSE06": 0.024, "DD-PBE0": 0.025, "r²SCAN": 0.026, "PBEsol": 0.025, "PBEsol on the mesh": 0.027}, "spin_in_its_sphere_in_HSE06": {"s": 0.002, "p": 0.015}, "isotropic_a_MHz": {"PBEsol": 4.46, "PBEsol on the mesh": 1.99}, "core's_part_of_a_in_HSE06_MHz": -1.11, "axial_b_MHz": {"HSE06": 1.27, "DD-PBE0": 1.29, "r²SCAN": 1.39, "PBEsol": 1.23, "PBEsol on the mesh": 1.4}, "principal_values_in_HSE06_MHz": [6.81, 3.01, 2.97], "axis_of_b_in_HSE06": "1.00 -0.03 -0.06", "quadrupole_coupling_eQVzz/h_MHz": {"HSE06": 0.61, "DD-PBE0": 0.61, "r²SCAN": 0.63, "PBEsol": 0.59, "PBEsol on the mesh": 0.55}, "η_in_HSE06": 0.49}, {"nucleus": "¹⁴N", "count": 3, "place_Å": "1.47 -0.85 -1.36", "from_the_nearest_atom_with_the_most_spin_Å": 3.3, "neighbours": "1 Be at 1.71 Å and 3 Ga at 1.94 to 1.97 Å", "spin_on_each_atom": {"HSE06": 0.007, "DD-PBE0": 0.007, "r²SCAN": 0.008, "PBEsol": 0.007, "PBEsol on the mesh": 0.008}, "spin_in_its_sphere_in_HSE06": {"s": 0.001, "p": 0.004}, "isotropic_a_MHz": {"HSE06": 1.47, "DD-PBE0": 1.5, "r²SCAN": 1.67, "PBEsol": 1.72, "PBEsol on the mesh": 0.5}, "core's_part_of_a_in_HSE06_MHz": -0.25, "axial_b_MHz": {"HSE06": 0.35, "DD-PBE0": 0.35, "r²SCAN": 0.43, "PBEsol": 0.31, "PBEsol on the mesh": 0.43}, "principal_values_in_HSE06_MHz": [2.18, 1.12, 1.11], "axis_of_b_in_HSE06": "-0.45 0.26 0.85", "quadrupole_coupling_eQVzz/h_MHz": {"HSE06": -0.83, "DD-PBE0": -0.83, "r²SCAN": -0.85, "PBEsol": -0.86, "PBEsol on the mesh": -0.87}, "η_in_HSE06": 0.7}], "agreement_between_methods": {"about": "Each is against HSE06. The overlap is 1 − Σ|s − s′|/Σ(|s| + |s′|) over all atoms, and is 1 where their spins are the same. The counts and the mean are over the shells above that have a principal value of 5 MHz or more in HSE06, and the mean is of the changes' sizes, in the principal value whose axis lies nearest to that of HSE06's largest.", "DD-PBE0": {"overlap_of_the_atoms'_spins": 0.99, "shells_with_the_same_sign_of_a": "6 of 6", "same_strongest_shell": true, "mean_change_in_the_largest_principal_value_percent": 3}, "r²SCAN": {"overlap_of_the_atoms'_spins": 0.96, "shells_with_the_same_sign_of_a": "6 of 6", "same_strongest_shell": true, "mean_change_in_the_largest_principal_value_percent": 12}, "PBEsol": {"overlap_of_the_atoms'_spins": 0.94, "shells_with_the_same_sign_of_a": "6 of 6", "same_strongest_shell": true, "mean_change_in_the_largest_principal_value_percent": 16}}, "host_crystal": {"space_group": "P6_3mc", "primitive_cell_Å": ["3.1839 0.0000 0.0000", "-1.5920 2.7574 0.0000", "0.0000 0.0000 5.1846"], "supercell_matrix": [[3, -1, 1], [-2, -3, 2], [1, -2, -2]], "nearest_image_Å": 12.6}, "run_times": ["a rough start in PBEsol or PBEsol+U, an HSE06 relaxation, and the couplings in HSE06 and then in the three other methods, and in PBEsol on a mesh, in VASP (155 atoms): 12,763 s on 32 vCPUs (Intel Xeon)."]}